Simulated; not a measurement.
{"kind": "a ferroelectric domain wall's energy and its barrier to moving", "material": "Hf₀.₅Zr₀.₅O₂ (ordered, in planes that alternate along b)", "phase": "the polar orthorhombic phase (Pca2₁), with its long axis a, its polar and spacer layers of oxygen stacked along b, and its polar axis c. Its non-polar parent is taken as the cubic fluorite", "condition": "on its own relaxed lattice", "wall": "180° wall on (010), with the tetragonal pattern kept and the polar layers shifted by half a cell", "domains": "B is A under the operation (a,−b,−c) about a cation's site of the cubic fluorite. The tetragonal pattern is the oxygen columns' alternating shift along a.", "route": "As the wall moves, each oxygen stays within its own tetrahedron of cations.", "method": "Plane-wave PAW DFT at 0 K, with no applied field and no zero-point energy, in our DFT code, whose builds are named with the runs below. The main method is r²SCAN+rVV10, on whose forces the structures were relaxed. The periodic cell has 132 sites and two walls, and is 55 Å long. Its first two vectors are the single domain's, and its third was free. The two domains were joined at a plane and relaxed, from 1 start. The learned potential PET-MAD then relaxed 15 shaken or shifted copies of one wall, and found no other low form that passed our tests. The step is a climbing elastic band of 7 images, on which one wall moves by 5.04 Å to its next like place, everywhere at once. PET-MAD relaxed 6 starting paths, and DFT 2 of them, with steps that the potential proposed. For those starts and steps, a rough term for long-range electric fields was added to the potential. All that was done again in r²SCAN and PBEsol, each from its own relaxed crystal. The values in LDA and HSE06 are single points on the main method's structures, stretched to each one's own lattice, which tend to agree better than separate relaxations would. Our DFT code's energies are on a 4×4×1 k-mesh through Γ, where the relaxations had it shifted, at a cutoff of 540 eV (510 in HSE06). Its search for lower electronic states was on for each of those points, which were closed shells, without spin. A real wall moves far more easily, by small nuclei and with the help of heat.", "numerical_checks": "In a few early wurtzites and PbTiO₃, VASP's wall energies and barriers on the same structures lay within 3% of these. In 19 walls a search three times as wide changed no energy by over 0.1%, and lowered no barrier by over 3.4 mJ/m² (7%). In short cells of 17 wurtzites and PbTiO₃ the RPA's wall energies lay 3 to 14% over r²SCAN's, and its barriers within 9%. In AgI, CuI and CuBr its energies were 25 to 290% higher, and its barriers up to 41%. In nine fluorites its energies lay within 3%, but for the Pbca wall's, which were about 10 mJ/m² (35 to 71%) lower, and its barriers were up to 54% higher. In longer cells GaN's values moved by under 1%, and the energy and barrier of PbTiO₃'s 90° wall by 1.5 and 11%.", "series": ["Domain walls in Hf₀.₅Zr₀.₅O₂ (ordered, in planes that alternate along b), on its own relaxed lattice, changing the wall", "The 180° wall on (010), with the tetragonal pattern kept and the polar layers shifted by half a cell, moving so that each oxygen stays within its own tetrahedron of cations, in crystals of the fluorite family on their own lattices, changing the crystal"], "lab_check": "No measured wall energy, barrier or binding energy was found for HfO₂ or ZrO₂, so these values are unchecked. Of the first twelve 180° walls calculated in Hf₀.₅Zr₀.₅O₂, the main method's lowest is the one that is locally Pbca, which is the one that has been imaged (PMC8814215). That is a weak test, since earlier calculations agree. A preprint's line scans find more La at two of HfO₂'s walls than in the domains (arXiv:2603.15041), and our mark, set beforehand, was that La paired with a vacancy binds by over 0.05 eV at more than half of the walls. It does so at four of the six that were calculated, one of them by only 0.07 eV, and the other two give no binding, since the vacancy hops. That too is weak, as it tests only a sign, and our rule for telling a hop was settled after those runs.", "doubts": ["Some of these results are doubtful; see the notes after them."], "wall_energy_mJ_per_m2": {"r²SCAN+rVV10": 344.2, "r²SCAN": 320.3, "PBEsol": 323.3, "LDA": 346.6, "HSE06": 306.9}, "barrier_to_one_step_mJ_per_m2": {"r²SCAN+rVV10": 74.5, "r²SCAN": 58.6, "PBEsol": 78.3, "LDA": 96.3, "HSE06": 60.9}, "agreement": "The methods agree on the sign of the wall's energy, and span 11% of the largest value. The methods agree on the sign of the barrier, and span 39% of the largest value.", "frame": "The wall lies in the xy plane, with the domain A above it and B below, and a step moves it upwards, so that B grows. From the non-polar parent, A's cations are shifted against its anions towards +x, and B's towards −x, and at a 90° wall both towards +z as well. A row is a line of atoms along x.", "in_r²SCAN+rVV10": {"single_domain": {"lattice_Å": {"a": 5.251, "b": 5.039, "c": 5.063}, "change_of_polarisation_as_the_wall_passes_by_Berry_phases_µC_per_cm2": 108.1}, "expansion_across_the_wall_pm": 8, "offset_of_A's_cation_lattice_from_B's_along_x_and_y_pm": [12, 0], "rows_across_the_wall": {"columns": "element, height above the wall (Å), shift along x (Å) from the middle of its four cations in the cubic parent", "rows": ["O -8.8 0.540", "O -8.8 0.578", "O -6.3 0.008", "O -6.3 0.010", "O -3.8 0.422", "O -3.8 0.511", "O -1.3 0.054", "O -1.3 -0.054", "O 1.2 -0.051", "O 1.2 0.051", "O 3.8 -0.420", "O 3.8 -0.512", "O 6.3 -0.007", "O 6.3 -0.012", "O 8.8 -0.539", "O 8.8 -0.581"]}, "bonds_and_charges": {"about": "An ion's neighbours are the counter-ions within 1.27 times the mean of its three shortest bonds.", "in_a_domain": {"Zr": {"ions_by_number_of_neighbours": {"7": 2}, "shortest_mean_longest_bond_Å": [2.035, 2.16, 2.26], "least_and_most_Bader_charge": [2.69, 2.69]}, "O": {"least_and_most_Bader_charge": [-1.36, -1.35]}, "Hf": {"ions_by_number_of_neighbours": {"7": 2}, "shortest_mean_longest_bond_Å": [2.029, 2.144, 2.228], "least_and_most_Bader_charge": [2.73, 2.73]}}, "within_2.9_Å_of_the_wall": {"Zr": {"ions_by_number_of_neighbours": {"7": 4}, "shortest_mean_longest_bond_Å": [2.043, 2.169, 2.36], "least_and_most_Bader_charge": [2.7, 2.7]}, "O": {"least_and_most_Bader_charge": [-1.37, -1.35]}, "Hf": {"ions_by_number_of_neighbours": {"8": 2}, "shortest_mean_longest_bond_Å": [2.06, 2.226, 2.4], "least_and_most_Bader_charge": [2.73, 2.73]}}, "the_same_at_the_top_of_the_step": {"Hf": {"ions_by_number_of_neighbours": {"7": 4}, "shortest_mean_longest_bond_Å": [1.998, 2.155, 2.317], "least_and_most_Bader_charge": [2.73, 2.73]}, "O": {"least_and_most_Bader_charge": [-1.37, -1.33]}, "Zr": {"ions_by_number_of_neighbours": {"7": 2}, "shortest_mean_longest_bond_Å": [2.065, 2.198, 2.621], "least_and_most_Bader_charge": [2.7, 2.7]}}}, "step": {"wall's_area_in_the_cell_Å2": 26.6, "images'_energies_meV": [0, 29, 86, 114, 124, 121, 86, 30, 1], "share_of_the_step's_dipole_by_formal_charges": [0.0, 0.12, 0.26, 0.37, 0.52, 0.62, 0.74, 0.88, 1.0], "furthest_move": "O, by 0.71 Å", "order": "The cell's 4 moving rows go partly out of step.", "field_that_would_tilt_every_image_below_the_start_to_first_order_MV_per_cm": 3.6}}, "in_r²SCAN": {"lattice_Å": {"a": 5.265, "b": 5.051, "c": 5.078}, "change_of_polarisation_as_the_wall_passes_by_Berry_phases_µC_per_cm2": 104.1}, "in_PBEsol": {"lattice_Å": {"a": 5.242, "b": 5.034, "c": 5.056}, "change_of_polarisation_as_the_wall_passes_by_Berry_phases_µC_per_cm2": 109.1}, "band_edges": {"about": "On the k-mesh, with the potentials lined up in the middles of the domains.", "r²SCAN+rVV10": {"gap_of_a_single_domain_eV": 4.557, "gap_of_the_cell_with_walls_eV": 4.338, "shifts_of_its_valence_and_conduction_edges_eV": [0.19, -0.03]}, "HSE06": {"gap_of_a_single_domain_eV": 5.686, "gap_of_the_cell_with_walls_eV": 5.452, "shifts_of_its_valence_and_conduction_edges_eV": [0.2, -0.03]}}, "structure_in_r²SCAN+rVV10": {"about": "The atoms within 5.5 Å of the plane where the domains were joined, in Å.", "cell": [[5.063, 0.0, 0.0], [0.0, 5.251, 0.0], [0.297, 0.0, 55.595]], "atoms": ["Hf -0.019 0.155 -5.149", "Hf 2.512 2.470 -5.149", "O 1.708 0.766 -4.096", "O 4.239 1.860 -4.095", "O 1.797 3.368 -3.508", "O 4.328 4.508 -3.508", "Zr 0.060 2.740 -2.475", "Zr 2.591 -0.114 -2.475", "O 1.351 1.515 -1.308", "O 3.883 1.110 -1.307", "O 1.244 4.192 -1.208", "O 3.775 3.684 -1.209", "Hf 0.004 0.051 0.007", "Hf 2.535 2.574 0.007", "O 1.191 1.110 1.317", "O 3.723 1.514 1.317", "O 1.293 3.684 1.219", "O 3.824 4.191 1.218", "Zr -0.052 2.739 2.489", "Zr 2.480 -0.115 2.489", "O 0.835 1.858 4.105", "O 3.366 0.767 4.105", "O 0.743 4.508 3.519", "O 3.274 3.367 3.518", "Hf 0.029 0.155 5.162", "Hf 2.560 2.470 5.163"]}, "notes_on_the_results": {"doubts": ["In r²SCAN+rVV10: The cell's two walls aren't alike, so the energy rests on their mean, while the step is one's."]}, "run_times": ["r²SCAN+rVV10 relaxation of the unit cell in our DFT code, with starts or steps proposed by the learned potential PET-MAD, and its Berry phases (12 atoms): 61 s on 8 vCPUs (AMD EPYC).", "r²SCAN+rVV10 relaxations and elastic bands of a clean wall in our DFT code, with starts or steps proposed by the learned potential PET-MAD and a rough term for long-range fields (132 atoms): 9,122 s on 16 vCPUs (Intel Xeon).", "r²SCAN+rVV10 single points in our DFT code, with a search for lower electronic states (132 atoms): 1,572 s on 16 vCPUs (Intel Xeon).", "LDA relaxation of the unit cell in our DFT code, with starts or steps proposed by the learned potential PET-MAD, and its Berry phases (12 atoms): 61 s on 8 vCPUs (AMD EPYC).", "LDA single points in our DFT code, with a search for lower electronic states (132 atoms): 227 s on 16 vCPUs (AMD EPYC).", "HSE06 relaxation of the unit cell in our DFT code, with starts or steps proposed by the learned potential PET-MAD (12 atoms): 113 s on 8 vCPUs (AMD EPYC 9755).", "HSE06 single points in our DFT code, with a search for lower electronic states (132 atoms): 3,405 s on 32 vCPUs (AMD EPYC).", "r²SCAN relaxation of the unit cell in our DFT code, with starts or steps proposed by the learned potential PET-MAD, and its Berry phases (12 atoms): 75 s on 8 vCPUs (AMD EPYC).", "r²SCAN relaxations and elastic bands of a clean wall in our DFT code, with starts or steps proposed by the learned potential PET-MAD and a rough term for long-range fields (132 atoms): 6,566 s on 16 vCPUs (Intel Xeon).", "r²SCAN single points in our DFT code, with a search for lower electronic states (132 atoms): 841 s on 16 vCPUs (AMD EPYC).", "PBEsol relaxation of the unit cell in our DFT code, with starts or steps proposed by the learned potential PET-MAD, and its Berry phases (12 atoms): 74 s on 8 vCPUs (AMD EPYC).", "PBEsol relaxations and elastic bands of a clean wall in our DFT code, with starts or steps proposed by the learned potential PET-MAD and a rough term for long-range fields (132 atoms): 5,187 s on 16 vCPUs (AMD EPYC).", "PBEsol single points in our DFT code, with a search for lower electronic states (132 atoms): 229 s on 16 vCPUs (AMD EPYC)."]}